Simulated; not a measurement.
{"formula": "Ag2CdSnTe3S", "space_group": "Cm", "property": "spin–orbit splittings at the band edges", "method": {"name": "r²SCAN with spin–orbit coupling", "program": "dft", "known_error": "In our tests on 11 semiconductors with no atom heavier than tellurium, r²SCAN's split-off energies were typically 5% under the measured ones (in Carrier and Wei, arXiv:cond-mat/0403409), while its gaps are usually too narrow, and its spin splittings have had only one test against measurement (Sakano et al., arXiv:1205.3005)."}, "notes": ["The bands, and so the gap, were made self-consistent with spin–orbit coupling, with no atom moved.", "Coordinates of k are in the reciprocal axes of the conventional cell.", "The remaining notes are on the crystal's structure and ground state.", "The ground state's two gaps alone don't show whether spin–orbit coupling has inverted the bands.", "r²SCAN+rVV10 puts Cu's and Ag's filled d levels too high, so such a compound's gap is typically 0.6 to 1.1 eV too narrow, and can close."], "caution": "Some of these results are doubtful; see the notes after them.", "values": {"r²SCAN_gap_without_the_coupling_eV": 0.25, "r²SCAN_gap_with_the_coupling_eV": 0.17, "valence_top_at": "near k = (0, 0.07, 0)", "conduction_bottom_at": "near k = (0.01, 0, 0.01)", "valence_spin_splitting_meV": 89, "valence_spin_splitting_coefficient_α_eV_Å": 2.1, "conduction_spin_splitting_meV": 67, "conduction_spin_splitting_coefficient_α_eV_Å": 2.0}, "structure": {"cell": {"a": 8.718, "b": 8.917, "c": 7.639, "beta": 124.2}, "sites": [["Ag", "4b", 0, 0.2223, 0], ["Cd", "2a", 0.4844, 0, 0.4593], ["Sn", "2a", 0.0101, 0, 0.4706], ["Te", "2a", 0.6242, 0, 0.2003], ["Te", "4b", 0.12, 0.2478, 0.7318], ["S", "2a", 0.1255, 0, 0.2416]], "relaxed_in": "r²SCAN+rVV10", "starting_structure": "a calculated one from the Open Quantum Materials Database"}, "ground_state": {"method": "r²SCAN+rVV10", "program": "dft", "energy_above_hull_meV_per_atom": 53, "magnetic_order": "none"}, "notes_on_the_results": {"notes": ["In so narrow a gap the coupling may have inverted the bands, which this calculation doesn't check.", "r²SCAN's gap with the coupling, 0.17 eV, is well under HSE06's with spin–orbit coupling, 0.53, which can make the spin splittings many times too large.", "Without the coupling, neither edge is a threefold level that lies clear of the other bands, so no split-off energy is given.", "Spins at the valence edge: the band's two branches lie 89 meV apart. The edge lies 0.051 Å⁻¹ from Γ, where time reversal makes them meet, and 58 meV higher than the band there. Near Γ they part by 2αk, with a linear coefficient α of 2.09 eV Å along [0 1 0], 1.47 roughly along [1 0 1], and next to nothing at right angles to both. The spins mix Rashba's pattern with Dresselhaus's. Their component along any one axis makes up at most 76% of their squared length, with each direction of k weighted by its splitting squared. But the spin–orbit field that splits the branches keeps less to one axis than the spins do, since they follow it more fully along some axes than along others. The field's share, which is the largest α² over the sum of α² along α's three principal axes, is 67%, and counts as the overall share.", "Spins at the conduction edge: the band's two branches lie 67 meV apart. The edge lies 0.018 Å⁻¹ from Γ, where time reversal makes them meet, and 20 meV lower than the band there. Near Γ they part by 2αk, with a linear coefficient α of 2.03 eV Å roughly along [1 0 1], 1.31 along [0 1 0], and next to nothing at right angles to both. The spins circle round the point at right angles to k, in Rashba's pattern. Their component along any one axis makes up at most 74% of their squared length, with each direction of k weighted by its splitting squared. But the spin–orbit field that splits the branches keeps less to one axis than the spins do, since they follow it more fully along some axes than along others. The field's share, which is the largest α² over the sum of α² along α's three principal axes, is 71%, and counts as the overall share."]}, "run_times": {"this_property": ["r²SCAN single point, 2 runs (8 atoms): 7 s (36 k-points) and 21 s (144 k-points) on 4 vCPUs.", "r²SCAN single point with band energies (8 atoms, 100 k-points, bands at 146 k-points): 14 s on 16 vCPUs (AMD EPYC).", "r²SCAN single point with band energies, 3 runs (8 atoms, 100 k-points): from 16 s (bands at 13 k-points) to 21 s (bands at 30 k-points) on 4 vCPUs (AMD EPYC), summing to 55 s.", "r²SCAN+SOC single point with band energies (8 atoms, 60 k-points, with a search for the band edges): 3.0 min on 16 vCPUs (AMD EPYC).", "Together these used 58 vCPU-minutes."]}}